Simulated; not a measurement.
{"formula": "NpBr2Cl2", "space_group": "Cmmm", "property": "magnetic ordering temperature, exchange couplings and magnons", "method": {"name": "r²SCAN+rVV10 fit to collinear orders' energies, with a classical Monte Carlo", "program": "The DFT code and UppASD 6.0.2", "known_error": "Our tests had too few crystals with such spins to give its error."}, "notes": ["These values belong to the calculated collinear order, which may well not be the real one, and another order would have others.", "The couplings are from the energies of collinear orders, with the relaxed crystal held. 16 runs were made, in cells of up to 20 atoms. The k-meshes have 16 to 36 points.", "The Curie–Weiss temperature is much rougher than an ordering temperature, and can have the wrong sign where couplings compete.", "With the same couplings, quantum spins S would have mean-field and Curie–Weiss temperatures (S + 1)/S times as large as these classical ones.", "The remaining notes are on the crystal's structure and ground state.", "A partly filled 5f shell has several states in r²SCAN, and a calculation can end in one that is up to 0.1 eV per atom above the lowest, with another gap and another ranking of the magnetic orders.", "The ground state's moments on neptunium are the spins alone, without the orbital moments that spin–orbit coupling brings. The real moments on neptunium, and their order, may be quite different, or they may vanish.", "r²SCAN puts the filled 5f levels of neptunium too high and the empty ones too low, so the real gap may be much wider than r²SCAN's, as it was by 1.5 to 2 eV in our tests of three dioxides.", "r²SCAN+rVV10 can choose the wrong magnetic order, or give one to a crystal that really has none."], "caution": "Some of these results are doubtful; see the notes after them.", "structure": {"cell": {"a": 8.383, "b": 9.1, "c": 4.146}, "sites": [["Np", "2a", 0, 0, 0], ["Br", "4i", 0, 0.292, 0], ["Cl", "4h", 0.2057, 0, 0.5]], "relaxed_in": "r²SCAN+rVV10", "starting_structure": "a calculated one from the Alexandria database"}, "values": {"neel_temperature_K": null}, "ground_state": {"method": "r²SCAN+rVV10", "program": "dft", "energy_above_hull_meV_per_atom": 23, "magnetic_order": "antiferromagnetic", "kind_of_order_is_decided_in_this_method": false}, "notes_on_the_results": {"notes": ["The fit is too poor for any of the figures below to be given as a value. Such a misfit comes from couplings of more than two spins, from orbitals that are filled differently in different orders, or from longer couplings than could be fitted.", "They are fitted to E = −Σ J e·e over pairs of unit vectors, so a positive J favours parallel spins. There are 5 couplings, out to 8.4 Å, which take in those of longer bonds. Of the couplings, 4 are too small to tell from none, and taken as none. The fit misses the energies by 60 meV per spin, where those energies span 320 meV per spin. The spins are Np 3.0 μB, by the orders' net moments. Spin–orbit coupling is left out, and the functional describes the f moments of Np badly, so what follows may be far from the truth.", "The chief couplings in meV, each with the first atom's number of such neighbours: Np–Np −69.8 (2 at 8.29 Å).", "All of one atom's couplings add up to: Np −140 meV.", "Cooled in UppASD, the model ends in a spiral or canted state, 140 meV per spin below this order. In that state the Np–Np pairs at 8.29 Å that are parallel in this order have a mean cosine of −1.00.", "In a classical Monte Carlo (UppASD) it is disordered even at a twenty-fifth of the 507 K of mean field, so no ordering temperature or magnons are given. Its couplings of over a twentieth of the strongest join the spins only into chains. The Curie–Weiss temperature is −540 K for these classical spins.", "The remaining notes are on the crystal's structure and ground state.", "Its orders lie further apart than couplings of spins could put them, mostly by their fillings of the 5f orbitals, so the order is in doubt."]}, "run_times": {"this_property": ["r²SCAN+rVV10 single point, 14 runs (spin-polarised): from 85 s (10 atoms, 3×3×3 k-mesh) to 5.7 min (20 atoms, 16 k-points) on 4 vCPUs (Intel Xeon), summing to 38 min.", "r²SCAN+rVV10 single point, 2 runs (20 atoms, 18 k-points, spin-polarised): 66 s to 3.3 min each on 16 vCPUs (Intel Xeon).", "UppASD, classical Heisenberg Monte Carlo temperature scan with the model's ground state (2 spins and 2 couplings per cell, supercells of some thousands of spins): 25 s on 16 vCPUs (AMD EPYC).", "Together these used 3.8 vCPU-hours."]}}